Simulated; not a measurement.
{"formula": "CsCoRuCl6", "space_group": "C2", "property": "magnetic ordering temperature, exchange couplings and magnons", "method": {"name": "r²SCAN+U+rVV10 (U = 2.3 eV on Co) fit to collinear orders' energies, with a classical Monte Carlo", "program": "The DFT code and UppASD 6.0.2", "known_error": "On oxides and fluorides with a U it was mostly too low, and came within a quarter of the measured ordering temperature for 7 of 9 in our first test but only 1 of 11 in a second, where it gave 0.1 to 2 times the measured one, and it was far too high for a ferromagnetic iodide."}, "notes": ["These values belong to the calculated collinear order, which may well not be the real one, and another order would have others.", "The couplings are from the energies of collinear orders, with the relaxed crystal held. 14 runs were made, in cells of up to 36 atoms. The k-meshes have 24 to 36 points.", "The Curie–Weiss temperature is much rougher than an ordering temperature, and can have the wrong sign where couplings compete.", "A coupling's neighbours are the number of such pairs that an atom of its first site has, on average.", "With a U the couplings and magnons may still be too strong. Classical spins order too low, which can hide that in the temperature.", "The remaining notes are on the crystal's structure and ground state.", "The crystal's structure is within 0.1 Å of space group P312.", "r²SCAN+U+rVV10 can choose the wrong magnetic order, or give one to a crystal that really has none.", "With a U, an order of the d orbitals can distort a crystal far more than it really does."], "caution": "Some of these results are doubtful; see the notes after them.", "values": {"neel_temperature_K": 3.1, "mean_field_temperature_K": 14, "curie_weiss_temperature_K": -5.1, "model_keeps_the_order": true, "magnon_bandwidth_meV": 5.3, "fastest_magnon_speed_km_per_s": 1.1, "mean_spins_with_what_they_induce_μB": {"Co": 3.0, "Ru": 1.0}, "chief_couplings": [{"pair": "Co–Ru", "distance_Å": 3.57, "neighbours": 2, "spins": "parallel", "J_meV": 0.48}, {"pair": "Co–Ru", "distance_Å": 3.6, "neighbours": 1, "spins": "opposed", "J_meV": -2.58}, {"pair": "Co–Ru", "distance_Å": 7.13, "neighbours": 1, "spins": "opposed", "J_meV": -0.08}, {"pair": "Co–Co", "distance_Å": 6.2, "neighbours": 4, "spins": "opposed", "J_meV": -0.12}, {"pair": "Co–Co", "distance_Å": 6.2, "neighbours": 2, "spins": "parallel", "J_meV": 0.06}, {"pair": "Ru–Ru", "distance_Å": 6.2, "neighbours": 4, "spins": "opposed", "J_meV": 0.14}, {"pair": "Ru–Ru", "distance_Å": 6.2, "neighbours": 2, "spins": "parallel", "J_meV": -0.06}]}, "structure": {"cell": {"a": 6.208, "b": 10.734, "c": 7.843, "beta": 90.43}, "sites": [["Cs", "2a", 0, 0, 0], ["Co", "2b", 0, 0.6695, 0.5], ["Ru", "2b", 0, 0.3339, 0.5], ["Cl", "4c", 0.1301, 0.4979, 0.6767], ["Cl", "4c", 0.1732, 0.1872, 0.6748], ["Cl", "4c", 0.1865, 0.8233, 0.6732]], "relaxed_in": "r²SCAN+U+rVV10 (U = 2.3 eV on Co)", "starting_structure": "a calculated one from the Alexandria database"}, "ground_state": {"method": "r²SCAN+U+rVV10", "program": "dft", "energy_above_hull_meV_per_atom": 57, "magnetic_order": "antiferromagnetic", "kind_of_order_is_decided_in_this_method": false}, "notes_on_the_results": {"notes": ["They are fitted to E = −Σ J e·e over pairs of unit vectors, so a positive J favours parallel spins. There are 8 couplings, out to 7.8 Å, which take in those of longer bonds. Of the couplings, 1 is too small to tell from none, and taken as none. The fit has no separate term for one bond within that reach, at 7.18 Å, so its coupling is either missing or taken in by others. The fit misses the energies by 0.02 meV per spin, where those energies span 3.6 meV per spin.", "All of one atom's couplings add up to: Co +4.20, Ru +2.92 meV. In such a sum each counts as positive where it favours this order. In the model, parallel spins lie 2.6 meV per spin above this order, with the structure held.", "In the model this order is stable against every small turn, so no spiral, canting or other order lies lower.", "In one direction its order has next to no stiffness, since its layers or chains are hardly coupled or since couplings cancel, and a lone layer or chain of such spins never quite orders. So the Monte Carlo's figure is only an estimate: the temperature at which the order spreads across the finite sample that was simulated, or across one of its layers. Whether and where the real crystal orders would depend on its anisotropy and on quantum fluctuations, which are left out.", "The magnons are from linear spin-wave theory without anisotropy. The long waves' speed in the slowest direction couldn't be settled.", "With the same couplings, quantum spins that all had one S would have mean-field and Curie–Weiss temperatures (S + 1)/S times as large as these classical ones. But the model's moments differ in size, and if the real spins do too, no such factor holds.", "The remaining notes are on the crystal's structure and ground state.", "The crystal's relaxation began in space group P312 with 9 atoms in the primitive cell, and didn't keep that symmetry.", "The magnetic order is undecided, since the lowest states are too close to rank with confidence.", "The gap depends on the order: in r²SCAN+U+rVV10 and on the same k-points, another state, with a net moment of 2.0 μB per formula unit, has a gap that is 0.12 eV narrower.", "The crystal has moments on Ru, which has no U, and in our tests on such compounds the gap in r²SCAN+U+rVV10 was typically a third of HSE06's.", "The ground state leaves out spin–orbit coupling, which is strong on Ru, and can change or remove the moments, and with them the order and any gap."]}, "run_times": {"this_property": ["r²SCAN+U+rVV10 single point, 14 runs (spin-polarised): from 25 s (18 atoms, 36 k-points) to 3.4 min (36 atoms, 3×3×3 k-mesh) on 16 vCPUs, summing to 20 min.", "UppASD, classical Heisenberg Monte Carlo temperature scan with the model's ground state and spin waves (4 spins and 20 couplings per cell, supercells of some thousands of spins): 44 s on 16 vCPUs (Intel Xeon).", "Together these used 5.6 vCPU-hours."]}}